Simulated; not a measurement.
{"formula": "La2AgAlS5", "space_group": "Cmc2_1", "property": "second-order optical susceptibility", "method": {"name": "r²SCAN perturbation theory to third order, for the electrons at low frequency with the ions held", "program": "The DFT code, with our own scripts for the figures over directions", "known_error": "In our tests on 17 crystals with gaps over 1.5 eV in r²SCAN, a main entry was typically 15% from the one measured with infrared light and at worst 3 times it, in NaNO₂, and small entries were far rougher."}, "notes": ["The response has local fields but no excitons, and keeps r²SCAN's own gap, which is about 1.7 eV on its k-mesh, though a mesh can miss the band edges.", "d is half of χ⁽²⁾, in Voigt's notation with x, y and z along a, b and c. Symmetry, and Kleinman's at low frequency, gives the entries that aren't listed, and all change sign in the inverted crystal.", "A powder's d is Kurtz and Perry's root mean square over orientations, which ignores phase matching. The largest d is a size, without its sign.", "The remaining notes are on the crystal's structure and ground state.", "r²SCAN puts Cu's and Ag's filled d levels too high, so such a compound's gap is typically 0.6 to 1.1 eV too narrow, and can close."], "structure": {"cell": {"a": 3.964, "b": 17.473, "c": 11.483}, "sites": [["Ag", "4a", 0, 0.2247, 0], ["La", "4a", 0, 0.1217, 0.3403], ["La", "4a", 0, 0.1279, 0.7221], ["Al", "4a", 0, 0.4332, 0.5742], ["S", "4a", 0, 0.0417, 0.9756], ["S", "4a", 0, 0.293, 0.3481], ["S", "4a", 0, 0.3189, 0.6644], ["S", "4a", 0, 0.3673, 0.0259], ["S", "4a", 0, 0.4975, 0.7458]], "relaxed_in": "r²SCAN", "starting_structure": "a calculated one from the Alexandria database"}, "values": {"powder_d_pm_per_V": 5.5, "largest_d_with_pump_and_harmonic_polarised_alike_pm_per_V": 9.89, "light_polarised_for_that_d": "at θ = 55° from z and φ = 90° from x", "d_pm_per_V": {"d32": -8.59, "d31": 0.57, "d33": 0.16}, "refractive_indices_for_light_polarised": {"along a": 2.656, "along b": 2.635, "along c": 2.634}, "miller_ratio_pm_per_V": 0.026}, "ground_state": {"method": "r²SCAN", "program": "dft", "energy_above_hull_meV_per_atom": 48, "magnetic_order": "none"}, "notes_on_the_results": {"notes": ["Miller's ratio is the powder's d over the cube of the mean linear susceptibility. The run bounds its own numerical error at 0.03 pm/V in an entry of d."]}, "run_times": {"this_property": ["r²SCAN DFPT Raman tensors and χ⁽²⁾ with their ground state (18 atoms, 24 k-points, 162-point k-mesh for the density and further k-points of its own for the field's response): 7.0 min on 16 vCPUs (Intel Xeon)."]}}